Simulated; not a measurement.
{"formula": "Mg3MnSe4", "space_group": "P2/c", "property": "effective masses", "method": {"name": "r²SCAN without spin–orbit coupling or phonons, as the bare bands' conductivity masses, averaged over each edge's carriers at 300 K", "program": "The DFT code and BoltzTraP2 26.3.1", "known_error": "We have no test on magnets, whose masses depend strongly on the functional."}, "notes": ["A carrier's mass is the harmonic mean over directions.", "The distance to the next band is the least at one k-point, among the states within 0.1 eV of the edge.", "The moments are held in their order, which a real crystal may have lost at 300 K. Another order, even of nearly the same energy, can halve or double a heavy mass.", "The remaining notes are on the crystal's structure and ground state.", "r²SCAN can choose the wrong magnetic order, or give one to a crystal that really has none."], "caution": "The crystal's structure or ground state is in some doubt; see the notes after the results.", "structure": {"cell": {"a": 6.693, "b": 7.734, "c": 6.694, "beta": 109.42}, "sites": [["Mg", "2e", 0, 0.1248, 0.25], ["Mg", "2e", 0, 0.6254, 0.25], ["Mg", "2f", 0.5, 0.3747, 0.25], ["Mn", "2f", 0.5, 0.8747, 0.25], ["Se", "4g", 0.2504, 0.3746, 0.5005], ["Se", "4g", 0.2512, 0.1243, 0.9999]], "relaxed_in": "r²SCAN", "starting_structure": "a calculated one from the Alexandria database"}, "values": {"electron_mass_mₑ": 0.33, "electron_masses_by_direction_mₑ": {"at 8° from a": 0.31, "along b": 0.33, "at 8° from the normal to the ab plane": 0.35}, "electron_density_of_states_mass_mₑ": 0.67, "effective_density_of_conduction_states_at_300_K_per_cm3": 1.4e+19, "distance_to_the_next_conduction_band_of_its_spin_eV": 0.0, "hole_mass_mₑ": 0.85, "hole_masses_by_direction_mₑ": {"at 8° from [101]": 0.54, "along b": 0.74, "at 8° from [10−1]": 3.3}, "hole_density_of_states_mass_mₑ": 1.0, "effective_density_of_valence_states_at_300_K_per_cm3": 2.6e+19, "distance_to_the_next_valence_band_of_its_spin_eV": 0.19}, "ground_state": {"method": "r²SCAN", "program": "dft", "energy_above_hull_meV_per_atom": 25, "magnetic_order": "antiferromagnetic"}, "notes_on_the_results": {"notes": ["Two bands of one spin meet at the conduction bottom, to within 5 meV.", "The magnetic cell is twice as large as the crystal's primitive cell. That folds the bands, so the next band can be the same one, brought from another wavevector.", "The remaining notes are on the crystal's structure and ground state.", "Another structure of this formula, one built by analogy with a form of Cd₃MnSe₄, in space group Pmn2_1, lies 17 meV per atom below the crystal.", "Without a U, the gap in r²SCAN of a compound with moments on an open d shell can be several times too narrow."]}, "run_times": {"this_property": ["r²SCAN single point with band energies, 6 runs (32 atoms, 63 k-points, spin-polarised): from 50 s (bands at 30 k-points) to 7.8 min (bands at 320 k-points) on 16 vCPUs, summing to 27 min.", "BoltzTraP2, band interpolation and Boltzmann transport (32 atoms, 16 bands, 686 irreducible k-points): 27 s on 4 vCPUs (AMD EPYC).", "Together these used 7.1 vCPU-hours."]}}